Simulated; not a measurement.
{"property": "capture of carriers at a defect's level", "host": "rock-salt MgO", "formula": "MgO", "space_group": "Fm-3m", "defect": "C on a site of O", "symbol": "C_O", "level": "(-1/-2)", "series": ["Capture at the levels of C_O in rock-salt MgO", "Capture at the (-1/-2) level of C_O in rock-salt MgO, alone and with a neighbouring defect", "Capture at the (-1/-2) level of defects on a site of O in rock-salt MgO", "Capture at the (-1/-2) level of C on an anion's site, in several hosts"], "method": "Every value is calculated by DFT, and not measured, in our plane-wave PAW DFT code. Each is under its method's name: the screened hybrid HSE06; DD-r²SCAN, which is r²SCAN with a share of 1/ε∞ = 0.333 of unscreened exact exchange; the middle-range hybrid HISS; or plain r²SCAN, whose gap is too narrow. The cell has 160 sites, on r²SCAN's lattice, with one mean-value k-point and smooth cutoffs centred on 510 eV (HSE06 and HISS) and 540 eV (DD-r²SCAN and r²SCAN). Each charge's start came from a search of many sites, shapes and spins in r²SCAN and HSE06. HSE06 relaxed those starts. To find two states that a downhill path joins, one charge's structure is then given the other charge and relaxed. Each method relaxed both states at those spins, and followed each along the line through the minima, with closed shells kept unpolarised. Lower electronic states were searched for at both minima's structures, and not at the other points. The points take a looser SCF tolerance than the default, which moved a test's energy by under 0.2 meV. Where the carrier leaves its orbital on the defect, the difference of the two curves is extended as a straight line. Levels have Kumagai and Oba's correction (Phys. Rev. B 89, 195205), and count from that method's own band edges. The ions beyond the cell are added, as a second vibration that a point charge displaces, to the relaxation energies, Huang–Rhys factors, light, barriers and cross-sections. Cross-sections follow Alkauskas, Yan and Van de Walle (Phys. Rev. B 90, 075202), on each method's anharmonic curves. All take HSE06's electron–phonon coupling with the bands within 26 meV of the edge, uncorrected for the cell's charge, and a point charge's Sommerfeld factor at HSE06's harmonic mean mass. That analysis is by our own code. There is no spin–orbit coupling, dispersion term, vibrational entropy or narrowing of the gap by vibrations.", "lab_check": {"result": "This kind missed most of the marks that were set before it was compared with measurements. Only its levels passed. The figures are HSE06's, mostly for Si, Ge and GaN, and no gate oxide or silicon nitride was checked.", "levels": "Passed in HSE06 and DD-r²SCAN, and missed in the other two. 55 of 57 were found, and missed by 0.13 eV on average (10% of the gap), and by up to 0.67. DD-r²SCAN's missed by 0.13, HISS's by 0.18 and r²SCAN's by 0.28. Differences within a host missed by 0.14 eV, which is 90% of their mean size, though those over 0.2 eV had the right sign in 93% of pairs. The only three in oxides (Ga₂O₃ and ZnO) were all about 0.4 eV too shallow (34 to 71% of their depth). HSE06's gaps of GaN and AlN are 8% too narrow, and the other hybrids' 5 to 16% too wide. Oxides' gaps may be further off.", "relaxation_energies": "Missed. 20 were too large by 0.17 eV on average (53% of the measured mean), as an offset and not a factor, and the other hybrids' were larger still. In GaN about 0.07 eV of that comes from how the measured ones are defined. Changes within a host were good to 28%, and those over 0.1 eV had the right sign in 96% of pairs. Ten phonon energies were 37% too low, largely as they leave out the ions beyond the cell.", "light": "Missed. All 16 energies were too low, by 0.45 eV on average (17%; DD-r²SCAN's missed by 12% and HISS's by 11%) and by up to 1.3 in ZnO, though changes over 0.2 eV within a host all had the right sign. Ten widths in GaN were within 11% on average, but their order was unreliable.", "cross_sections": "Missed badly. 30 of 44 got a value. The 16 that release under three times their relaxation energy were off by a median factor of 10, and by up to 10⁵. The other 14 were off by a median factor of about 6,000, and by up to 10¹⁰ or more, nearly all too low, as were all 7 at attractive centres.", "barriers": "Missed. The cross-sections' own had a value for only 11, which missed by 0.02 eV on average, or as much as their size. Of the 16 classical barriers on the curves, 8 were under 0.1 eV, and the rest were 0.12 to 2.3 eV. So a high barrier or a small cross-section here doesn't show that the real capture is slow."}, "known_error": "A random sample, of 69 levels of 25 defects, was repeated in HSE06 in a cell about twice as large, at one k-point. In gaps over 2 eV the levels moved by 0.3% of the gap on average, the relaxation energies by 1.5% of their mean and the barriers by 5% of theirs. In narrower gaps those were 1.3%, 7% and 27%, the last mostly in a few cases. Cross-sections typically moved under twofold, but at worst by over 10⁵ (in Ge). By the later, fuller set of those repeats, about one in nine distances between the minima, and one in seven Huang–Rhys factors, moved by 10% or more. Searching 26 crossings in all coordinates changed their barriers by about 20% of their mean, and lowered 5 by over 0.1 eV. In a small cell, VASP's HSE06 repeated 172 sums of the two relaxation energies to 0.3% of their mean in the wider gaps, and to 0.5% in the narrower. In one more it ended in another electronic state, and was 55% higher. A barrier that rests on an extended curve is rough. Searching 47 defects again, with three times the random moves, found a state that was over 0.1 eV lower at 5 of their 154 stable charges (3%), all in oxides.", "definitions": "Q is the mass-weighted distance along the straight line from the higher charge's minimum (x = 0) to the lower's (x = 1). A charge's relaxation energy is its energy at the other's structure above its own minimum. Its phonon energy is from the cell's curvature along Q about that minimum, and its Huang–Rhys factor counts the phonons in its relaxation. A barrier on the curves is the least classical energy at which the two states meet, with the carrier at its band's edge. Tunnelling or a crossing off the line can make a real activation energy far lower, and a repulsive centre's field adds to it. Marcus's is (released − λ)²/4λ, for the mean relaxation energy λ, where the two are within twofold. A capture is inverted if it releases more than the final charge's relaxation energy. Light's energies are vertical ones, between the level and that band's edge. They're given where they lie in the gap and both charges keep the carrier on the defect, and don't show that it glows. A width is at half height, for a Gaussian. It takes one vibration along the line for all those in the cell, and so is narrower than they would give wherever soft and stiff ones both take part. A cross-section is for direct capture by many phonons alone, into one final structure, and is the coefficient over √(3kT/m), with the density-of-states mass. It leaves out capture through excited or hydrogen-like states, other vibrations, Auger capture and light, so a real one can be far larger. The carrier is taken to be in its band, though many oxides trap holes by themselves. A host's atom between the sites, with an empty site beside it, has sometimes just swung aside by about 1 Å, with its bonds whole. A small v is a vacancy.", "notes_with_values_in_HSE06_unless_they_name_another_method": ["Some of these results are doubtful; see the notes after them."], "band_gap_eV": {"HSE06": 6.54, "DD-r²SCAN": 8.62, "HISS": 7.81, "r²SCAN": 5.69}, "level_above_valence_band_eV": {"HSE06": 4.86, "DD-r²SCAN": 6.19, "HISS": 5.68, "r²SCAN": 4.23}, "distance_between_the_minima_u½Å": {"HSE06": 1.21, "DD-r²SCAN": 1.22, "HISS": 1.23, "r²SCAN": 1.19}, "longest_move_of_an_atom_Å": {"HSE06": 0.07, "DD-r²SCAN": 0.07, "HISS": 0.07, "r²SCAN": 0.07}, "part_of_each_relaxation_energy_from_ions_beyond_the_cell_eV": 0.42, "states": [{"charge": -1, "net_spin_μB": 1, "structure_in_HSE06": "One C lies on a 6-fold site of O, with 6 Mg at 2.11 Å.", "relaxation_is_a_rough_one_from_an_extended_curve_in": "DD-r²SCAN", "relaxation_energy_eV": {"HSE06": 1.15, "DD-r²SCAN": 1.2, "HISS": 1.21, "r²SCAN": 1.12}, "phonon_energy_meV": {"HSE06": 64, "DD-r²SCAN": 66, "HISS": 66, "r²SCAN": 64}, "Huang_Rhys_factor": {"HSE06": 16.0, "DD-r²SCAN": 17.0, "HISS": 17.0, "r²SCAN": 16.0}}, {"charge": -2, "net_spin_μB": 0, "structure_in_HSE06": "One C lies on a 6-fold site of O, with 6 Mg at 2.05 to 2.06 Å.", "relaxation_energy_eV": {"HSE06": 1.14, "DD-r²SCAN": 1.2, "HISS": 1.21, "r²SCAN": 1.12}, "phonon_energy_meV": {"HSE06": 65, "DD-r²SCAN": 67, "HISS": 67, "r²SCAN": 65}, "Huang_Rhys_factor": {"HSE06": 16.0, "DD-r²SCAN": 16.0, "HISS": 17.0, "r²SCAN": 15.0}}], "electron_capture": {"reaction": "C_O(-1) + e⁻ → C_O(-2)", "centre": "repulsive", "energy_released_eV": {"HSE06": 1.68, "DD-r²SCAN": 2.43, "HISS": 2.13, "r²SCAN": 1.46}, "barrier_on_the_curves_eV": {"HSE06": 0.06, "r²SCAN": 0.03}, "Marcus's_barrier_eV": {"HSE06": 0.06, "DD-r²SCAN": 0.32, "HISS": 0.17, "r²SCAN": 0.03}, "emitted_light_eV": {"HSE06": 0.54, "DD-r²SCAN": 1.23, "HISS": 0.92, "r²SCAN": 0.34}, "its_width_at_0_K_eV": {"DD-r²SCAN": 0.7, "HISS": 0.7}, "absorbed_light_that_frees_the_carrier_eV": {"HSE06": 2.82, "HISS": 3.34, "r²SCAN": 2.58}, "doubts_on_the_cross_section": "The coupling along the line is very weak, as it is where symmetry forbids it, so other vibrations, or a band just past the edge, may carry the capture. With the coupling at C_O(-2) instead, HSE06 gives 1.4e-21 cm², though that coupling may be another orbital's.", "direct_multiphonon_cross_section_at_300_K_cm²": {"HSE06": 1.9e-23, "DD-r²SCAN": "under 1e-24", "HISS": 4.5e-24}, "in_HSE06": {"coupling_eV_per_u½Å": 0.0003, "coupling_taken_at": "C_O(-1)", "Sommerfeld_factor_at_300_K": 0.011, "coefficient_at_300_K_cm³_per_s": 3.8e-16, "cross_section_cm²": {"150 K": 4.4e-24, "450 K": 4.3e-23}, "its_activation_energy_near_300_K_eV": 0.05}}, "hole_capture": {"reaction": "C_O(-2) + h⁺ → C_O(-1)", "centre": "attractive", "energy_released_eV": {"HSE06": 4.86, "DD-r²SCAN": 6.19, "HISS": 5.68, "r²SCAN": 4.23}, "barrier_rests_on_an_extended_curve_in": "HSE06, DD-r²SCAN, HISS and r²SCAN", "barrier_on_the_curves_eV": {"HSE06": "over 2.5", "DD-r²SCAN": "over 2.5", "HISS": "over 2.5"}, "Marcus's_barrier_eV": {"HSE06": "over 2.5", "DD-r²SCAN": "over 2.5", "HISS": "over 2.5", "r²SCAN": 2.17}, "emitted_light_eV": {"HSE06": 3.71, "HISS": 4.47, "r²SCAN": 3.11}, "its_width_at_0_K_eV": {"HISS": 0.7}, "absorbed_light_that_frees_the_carrier_eV": {"HSE06": 6.0, "DD-r²SCAN": 7.39, "HISS": 6.89, "r²SCAN": 5.35}, "doubts_on_the_cross_section": "In HSE06 the capture releases over three times its relaxation energy, where one vibration gives far too little, and other routes usually take over. An attractive centre often captures much faster through its hydrogen-like states.", "direct_multiphonon_cross_section_at_300_K_cm²": {"HSE06": "under 1e-24", "DD-r²SCAN": "under 1e-24", "HISS": "under 1e-24", "r²SCAN": "under 1e-24"}, "in_HSE06": {"coupling_eV_per_u½Å": 0.0093, "coupling_taken_at": "C_O(-1)", "Sommerfeld_factor_at_300_K": 31.0}}, "agreement_between_methods": {"the_level_lies": {"in the gap's upper half": "HSE06, DD-r²SCAN, HISS and r²SCAN"}, "the_lower_barrier_on_the_curves_is": {"the electron's": "HSE06, DD-r²SCAN, HISS and r²SCAN"}, "the_electron's_capture_is": {"inverted": "HSE06, DD-r²SCAN, HISS and r²SCAN"}, "the_hole's_capture_is": {"inverted": "HSE06, DD-r²SCAN, HISS and r²SCAN"}, "range_of_λ_among_the_hybrids_as_percent_of_its_mean": 6}, "atoms_in_HSE06": {"orbital_that_takes_the_carrier": "By Löwdin's projections at x = 0.5 and one k-point, which can make like atoms differ, it has 75% on C1 (mostly p), and 1% on the half of the atoms that is furthest from the defect.", "bonds_and_near_distances_that_change_most_Å_from_-1_to_-2": ["Mg6–O2 2.101 → 2.161", "Mg5–O1 2.102 → 2.161", "O3–Mg2 2.102 → 2.161", "Mg1–O4 2.103 → 2.161", "O5–Mg3 2.103 → 2.161", "Mg4–O6 2.103 → 2.161"], "columns": "atom | place at x = 0, in Å from the defect's middle | move to x = 1, in Å | moments at x = 0 and 1, in μB | Bader charges likewise", "nearest_atoms": ["C1 | 0.00 0.00 0.00 | 0.00 0.00 0.00 | 0.59 0.00 | -2.36 -2.99", "Mg1 | -0.03 -2.11 -0.03 | 0.03 0.06 0.03 | 0.04 0.00 | 1.72 1.70", "Mg2 | 0.03 2.11 0.03 | -0.03 -0.06 -0.03 | 0.04 0.00 | 1.72 1.70", "Mg3 | -0.03 0.03 2.11 | 0.03 -0.03 -0.06 | 0.04 0.00 | 1.72 1.70", "Mg4 | 0.03 -0.03 -2.11 | -0.03 0.03 0.06 | 0.04 0.00 | 1.72 1.70", "Mg5 | -2.11 -0.03 0.03 | 0.06 0.03 -0.03 | 0.04 0.00 | 1.72 1.70", "Mg6 | 2.11 0.03 -0.03 | -0.06 -0.03 0.03 | 0.04 0.00 | 1.72 1.70", "O1 | -4.21 -0.01 0.00 | 0.00 0.01 -0.01 | 0.00 0.00 | -1.74 -1.74", "O2 | 4.21 0.01 0.00 | 0.00 -0.01 0.01 | 0.00 0.00 | -1.74 -1.74", "O3 | 0.01 4.21 0.00 | -0.01 0.00 0.00 | 0.00 0.00 | -1.74 -1.74", "O4 | -0.01 -4.21 0.00 | 0.01 0.00 0.00 | 0.00 0.00 | -1.74 -1.74", "O5 | -0.01 0.00 4.21 | 0.00 0.00 0.00 | 0.00 0.00 | -1.74 -1.74", "O6 | 0.01 0.00 -4.21 | 0.00 0.00 0.00 | 0.00 0.00 | -1.74 -1.74"]}, "curves_in_HSE06": {"columns": "x | Q in u½Å | the cell's energy in eV above its own minimum, of C_O(-1) | of C_O(-2). Brackets mark a point that the curve leaves out, as one charge's electrons are changing their state there or before it, and a dash one that wasn't obtained.", "points": ["-1.92 | -2.33 | 2.595 | (5.494)", "-1.41 | -1.70 | 1.397 | 3.908", "-0.92 | -1.11 | 0.598 | 2.563", "-0.44 | -0.53 | 0.139 | 1.479", "0.00 | 0.00 | 0.000 | 0.723", "0.25 | 0.30 | 0.045 | 0.410", "0.50 | 0.60 | 0.181 | 0.183", "0.75 | 0.91 | 0.407 | 0.046", "1.00 | 1.21 | (0.725) | 0.000", "1.44 | 1.74 | (1.372) | 0.143", "1.89 | 2.29 | – | 0.603", "2.36 | 2.85 | – | 1.404", "2.84 | 3.44 | – | 2.604"]}, "host_crystal": {"primitive_cell_Å": ["2.1019 -2.1019 0.0000", "-2.1019 0.0000 -2.1019", "2.1019 2.1019 0.0000"], "supercell_matrix": [[1, 4, 5], [-1, -2, 3], [3, -2, -1]], "nearest_image_Å": 12.6, "means_over_directions_in_r²SCAN": {"optical_permittivity": 3.01, "static_permittivity": 9.8, "mean_longitudinal_optical_phonon_meV": 89}, "masses_of_one_band_and_valley_in_HSE06": {"electron": {"density_of_states": 0.36, "harmonic_mean": 0.36}, "hole": {"density_of_states": 2.3, "harmonic_mean": 0.86}}}, "notes_on_the_results": {"notes_with_values_in_HSE06_unless_they_name_another_method": ["In HSE06 and r²SCAN the carrier changes its orbital on the defect between the minima. The curves keep to one orbital, so barriers beyond that change are less sure."]}, "run_times": ["HSE06 relaxation and search for lower electronic states in our DFT code, 3 runs (160 atoms): 18 to 32 s each on one H100.", "HSE06 in our DFT code: both charges' relaxations, the points of both curves, and the searches for lower electronic states (160 atoms): 239 s on one H100.", "HSE06 relaxation of the perfect supercell, and band edges in the primitive cell, in our DFT code (160 atoms): 14 s on one H200.", "HSE06 electron–phonon couplings with the band edges in our DFT code (160 atoms): 118 s on one H100.", "DD-r²SCAN in our DFT code: both charges' relaxations, the points of both curves, and the searches for lower electronic states (160 atoms): 269 s on one H100.", "DD-r²SCAN relaxation of the perfect supercell, and band edges in the primitive cell, in our DFT code (160 atoms): 20 s on one H200.", "HISS in our DFT code: both charges' relaxations, the points of both curves, and the searches for lower electronic states (160 atoms): 312 s on one H100.", "HISS relaxation of the perfect supercell, and band edges in the primitive cell, in our DFT code (160 atoms): 35 s on one H200.", "r²SCAN in our DFT code: both charges' relaxations, the points of both curves, and the searches for lower electronic states (160 atoms): 944 s on 32 vCPUs (Intel Xeon 6975P-C).", "r²SCAN relaxation of the perfect supercell, and band edges in the primitive cell, in our DFT code (160 atoms): 13 s on 32 vCPUs (AMD EPYC)."]}